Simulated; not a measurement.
{"material": "amorphous In₅₈Ga₁₉Sn₁₆Ge₇ oxide", "family": "amorphous oxide semiconductors", "design": {"base": "In", "second": "Ge", "second_percent": 7, "third": "Ga", "third_percent": 19, "fourth": "Sn", "fourth_percent": 16}, "nominal_atomic_percent": {"Ga": 7.27, "Ge": 2.68, "In": 22.18, "O": 61.76, "Sn": 6.12}, "method": "The learned potential PET-MAD-S 1.6 cooled 6 melts of about 100 atoms (starting temperature 2700 to 3600 K) at 60 to 240 K/ps, with its pressure corrected to DFT's, to 45% of their starting temperature, and then to 300 K in a few ps. r²SCAN+rVV10 then relaxed each glass's atoms and volume at 0 K. Springs kept the hot anions from pairing. So fast a quench leaves more disorder than a real glass has, and the composition may really crystallise or unmix. VASP then calculated the cells in r²SCAN+rVV10 at one k-point, without spin. A cell counts as relaxed if no force is over 0.15 eV/Å. A learned potential proposes how the ions follow a strain or a field, and directions in which it slides are pinned. That can leave one cell's modulus a fifth too high. The moduli are Voigt's averages, an upper bound. Neighbours are counted within 1.32 times the cation's usual distance to its three nearest anions, and their means are over the cations. The mean bond length averages each kind of bond's median. The formation energy is from the elements' crystals and molecules, whose runs had their own cutoff and k-meshes, with no correction. The electrons' responses are plain r²SCAN's. ε∞ is from our DFT code, by perturbation theory on a 3×3×3 mesh, with the cells as VASP had relaxed them. The ions' part of κ is VASP's, with Born charges from a finite field at one k-point. The spectrum is VASP's, of independent electrons on a 3×3×3 mesh, with the empty bands raised by HSE06's shift. Tauc's line is fitted where α is 30,000 to 200,000 per cm, and no gap is given where it ends well below the cells' lowest transitions. The index is at 633 nm, from our DFT code's ε∞, with that spectrum's dispersion.", "check_against_measurements": {"summary": "Against measurements on dense films and bulk glasses of oxides and oxynitrides, this method's mean error, and its root-mean-square error in a change, were: density 1% low and 5% (45 cases); Young's modulus 18% low and 21% (29 cases); index 1% high and 3% (34 cases); dielectric constant κ 3% low and 37% (76 cases); Tauc gap 13% low and 23% (31 cases, and 1 with no value). Over amorphous materials of all sorts, they were 1% high and 2% for 50 bond lengths, and 1% high and 13% for 53 coordination numbers. No formation energy or thermal conductivity was compared. Those cases had ε∞ from VASP's finite field at one k-point, so the index and κ with our DFT code's ε∞ haven't been compared with measurements.", "properties": {"density": {"bar": "met", "least_change_taken_as_resolved": "12%"}, "Young's modulus": {"bar": "missed, with an error in a change of 21% (23% among films), against a bar of 11% and 64% for predicting no change", "least_change_taken_as_resolved": "26%"}, "refractive index": {"bar": "missed, with an error in a change of 4.1% among films, against a bar of 3.5% and 19% for predicting no change", "least_change_taken_as_resolved": "7%"}, "dielectric constant κ": {"bar": "missed, with an error in a change of 37% (45% among films), against a bar of 15% and 90% for predicting no change", "least_change_taken_as_resolved": "57%"}, "mean bond length": {"bar": "missed, with an error in a change of 2.7% among films, against a bar of 2% and 22% for predicting no change", "least_change_taken_as_resolved": "4%"}, "mean coordination number": {"bar": "missed, with an error in a change of 13% (15% among films), against a bar of 10% and 69% for predicting no change", "least_change_taken_as_resolved": "17%"}}}, "density_g_per_cm3": {"mean": 6.367, "standard_error": 0.034, "cells": 6}, "youngs_modulus_gpa": {"mean": 107.344, "standard_error": 5.433, "cells": 6}, "refractive_index": {"mean": 2.101, "standard_error": 0.005, "cells": 4}, "static_dielectric_constant": {"mean": 14.701, "standard_error": 0.565, "cells": 4}, "mean_coordination": {"mean": 5.428, "standard_error": 0.049, "cells": 6}, "mean_bond_length_angstrom": {"mean": 2.077, "standard_error": 0.001, "cells": 6}, "formation_energy_ev_per_atom": {"mean": -1.815, "standard_error": 0.007, "cells": 6}, "reuss_lower_bound_on_youngs_modulus_gpa": 88.761, "neighbours": {"Ga": {"O": {"number": 4.535, "median_distance_angstrom": 1.892}}, "Ge": {"O": {"number": 4.438, "median_distance_angstrom": 1.782}}, "In": {"O": {"number": 5.737, "median_distance_angstrom": 2.155}}, "O": {"Ga": {"number": 0.527, "median_distance_angstrom": 1.892}, "Ge": {"number": 0.192, "median_distance_angstrom": 1.782}, "In": {"number": 2.062, "median_distance_angstrom": 2.155}, "Sn": {"number": 0.578, "median_distance_angstrom": 2.064}}, "Sn": {"O": {"number": 5.784, "median_distance_angstrom": 2.064}}}, "notes_on_the_results": {"remarks": ["1 of the 6 melts showed Bragg peaks at first, and ended amorphous only when cooled again, faster.", "HSE06's highest filled and lowest empty levels at Γ, which may be a defect's, lie 2.60, 2.37, 2.42, 2.56 eV apart in the cells. It puts the six levels on each side of the gap 1.12 eV further apart, on average, than r²SCAN does.", "No Tauc gap is given, since the fitted line ends below the cells' lowest transitions.", "The cells' own indices are 2.104, 2.110, 2.087, 2.104, and those cells' mean density is 6.405 g/cm³."]}, "run_times": ["r²SCAN response to a field in our DFT code, 4 runs (97 to 102 atoms): 28 to 37 s each on one H100."]}